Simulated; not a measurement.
{"material": "amorphous NdScO₃ on 4H-SiC", "family": "amorphous insulators on GaN and silicon carbide", "design": {"channel": "4H-SiC", "host": "Sc", "guest": "Nd", "share": 0.5, "nitrogen": 0}, "what": "one cell of amorphous NdScO₃", "formula": "Nd20Sc20O60", "method": "Quenched from the melt with the learned potential PET-MAD, which also gave the vibrations, and relaxed with its cell in r²SCAN (our DFT code). The gap with vibrations is from one snapshot, so its difference from the gap at rest is noisy. A gap is at Γ. It passes over one filled level for every 20 anions, and up to as many empty ones that are spread over fewer than ten atoms. The optical permittivity is from r²SCAN in VASP.", "check_against_measurements": {"summary": "Barriers for holes were compared with 18 photoemission values from three groups, mostly of simple oxides on GaN. A change of insulator within one group's values was 0.63 eV off, against 1.03 eV for predicting no change, but among the metal oxides alone it was hardly better than predicting no change. Barriers for electrons failed the same check (1.6 eV off, no better than no change), and oxynitrides, the interface's own dipole and the other properties are unchecked.", "properties": {"barrier for holes": {"bar": "missed, with an error in a change of 0.63 eV, where 0.5 was allowed and predicting no change gives 1.03", "least_change_taken_as_resolved": "0.65 eV"}}, "failed": {"barrier for electrons": "an error in a change of 1.63 eV, against a bar of 0.50 and 1.60 for predicting no change"}}, "known_limit": "Against 12 measured cases on GaN and SiC, ten of this method's conduction edges were within about 0.8 eV, as often high as low. MgO's was about 3 eV too low, and that of an oxide of Al and Ti 1.5 eV too high. So a change in the barrier for electrons between insulators was no better than predicting none. Where our DFT code holds a lanthanide's 4f shell in the core, it uses pslibrary's PAW files with an added f projector. That projector was set by agreement with VASP, so a repeat in VASP isn't wholly independent.", "caveats": ["The learned potential treated Nd as La. DFT has Nd with its 4f shell in the core, so the edges leave out any 4f levels.", "By our own rule, a cell is partly crystallised if its cations' strongest Bragg peak is over half a perfect crystal's. Glassy ones have 0.15 to 0.4 of it, and some lie between.", "The hybrid's gaps of these glasses can miss those of real films by about 2 eV either way. Silica's is 9.9 eV against a measured 8.9 (Afanas'ev and Stesmans, 2000), and MgO's barriers on GaN are 2.3 eV for holes and 0.1 for electrons, against a measured 1.2 and 2.8 (Supardan and colleagues, 2019)."], "quench_ps": 14.1, "partly_crystallised": false, "density_g_cm3": 5.521, "optical_permittivity_zz": 4.299, "gap_ev": {"r2scan": 4.005, "hse06": 4.989, "dielectric_dependent_pbe0": 5.58, "dielectric_dependent_pbe0_with_vibrations": 5.237}, "cations": {"Nd": {"anions_around": 7.1, "median_bond_angstrom": 2.464}, "Sc": {"anions_around": 5.45, "median_bond_angstrom": 2.083}}, "largest_force_left_ev_angstrom": 0.045, "structure_from_learned_potential": {"lattice_angstrom": [[11.409, 0.0, 0.0], [0.0, 11.409, 0.0], [0.0, 0.0, 11.409]], "sites_fractional": [["Nd", 0.8393, 0.0968, 0.7338], ["O", 0.1776, 0.7377, 0.2785], ["O", 0.3992, 0.982, 0.8497], ["Sc", 0.9263, 0.5901, 0.9649], ["Nd", 0.2427, 0.113, 0.421], ["Sc", 0.752, 0.2113, 0.2321], ["Sc", 0.1862, 0.5098, 0.0185], ["Nd", 0.4023, 0.784, 0.9173], ["O", 0.4216, 0.1676, 0.0003], ["O", 0.4171, 0.175, 0.537], ["O", 0.3259, 0.2046, 0.763], ["Nd", 0.7682, 0.8905, 0.1502], ["O", 0.88, 0.7791, 0.2838], ["Sc", 0.313, 0.3169, 0.6135], ["O", 0.8034, 0.0889, 0.5227], ["Sc", 0.6271, 0.8257, 0.7026], ["Nd", 0.5129, 0.5881, 0.5813], ["O", 0.8661, 0.3194, 0.3281], ["Nd", 0.5052, 0.323, 0.3928], ["Sc", 0.8096, 0.839, 0.8871], ["O", 0.8849, 0.4408, 0.5161], ["O", 0.5859, 0.4254, 0.0169], ["Sc", 0.1331, 0.9521, 0.7103], ["O", 0.9705, 0.7587, 0.854], ["Sc", 0.2269, 0.2684, 0.1615], ["Nd", 0.9454, 0.9304, 0.4635], ["O", 0.117, 0.0505, 0.8717], ["O", 0.2671, 0.8804, 0.04], ["Sc", 0.9016, 0.7348, 0.6831], ["Nd", 0.4727, 0.0933, 0.1832], ["Nd", 0.1676, 0.6116, 0.7465], ["O", 0.0238, 0.538, 0.3356], ["Sc", 0.2799, 0.0635, 0.954], ["O", 0.274, 0.9762, 0.6016], ["Nd", 0.6221, 0.0123, 0.4775], ["Nd", 0.7811, 0.4382, 0.699], ["O", 0.0644, 0.484, 0.8942], ["Nd", 0.2396, 0.8033, 0.4741], ["O", 0.7086, 0.2275, 0.8406], ["O", 0.0802, 0.2361, 0.2523], ["Nd", 0.5956, 0.0545, 0.9212], ["O", 0.1713, 0.6107, 0.5319], ["O", 0.0235, 0.0599, 0.6158], ["O", 0.17, 0.4405, 0.1805], ["O", 0.4814, 0.7234, 0.7323], ["Sc", 0.1044, 0.8234, 0.9638], ["Sc", 0.5716, 0.5091, 0.176], ["O", 0.9267, 0.2814, 0.7014], ["O", 0.879, 0.2808, 0.0921], ["O", 0.9264, 0.5368, 0.13], ["O", 0.0339, 0.8968, 0.1133], ["O", 0.6305, 0.789, 0.5302], ["Sc", 0.1935, 0.9093, 0.2024], ["O", 0.8256, 0.9977, 0.9543], ["O", 0.799, 0.4748, 0.9043], ["Sc", 0.9962, 0.5774, 0.505], ["Nd", 0.4796, 0.7786, 0.2505], ["O", 0.2231, 0.3207, 0.9856], ["O", 0.3531, 0.9419, 0.3049], ["O", 0.3944, 0.6872, 0.421], ["O", 0.5491, 0.9299, 0.0994], ["O", 0.249, 0.4212, 0.7384], ["O", 0.429, 0.4728, 0.2573], ["O", 0.667, 0.6036, 0.3177], ["O", 0.5553, 0.4712, 0.7599], ["O", 0.0937, 0.6674, 0.043], ["Sc", 0.4023, 0.0639, 0.6876], ["O", 0.7979, 0.7159, 0.0121], ["Nd", 0.2575, 0.5287, 0.354], ["Nd", 0.9643, 0.2499, 0.4952], ["O", 0.8788, 0.7122, 0.5057], ["Nd", 0.1091, 0.2957, 0.8127], ["O", 0.9757, 0.5744, 0.6848], ["Nd", 0.418, 0.3684, 0.8899], ["O", 0.6294, 0.8452, 0.8817], ["O", 0.7414, 0.6694, 0.7396], ["O", 0.1673, 0.2729, 0.5323], ["Sc", 0.9847, 0.3922, 0.2129], ["O", 0.6588, 0.1761, 0.0848], ["O", 0.3453, 0.2313, 0.2873], ["Sc", 0.7331, 0.3196, 0.9879], ["O", 0.5764, 0.0073, 0.6814], ["O", 0.1161, 0.9614, 0.3689], ["O", 0.6486, 0.434, 0.5135], ["O", 0.6584, 0.3735, 0.2592], ["Sc", 0.7601, 0.4562, 0.382], ["O", 0.2091, 0.8068, 0.8159], ["O", 0.6534, 0.8734, 0.3181], ["Nd", 0.9907, 0.1007, 0.096], ["O", 0.6091, 0.1473, 0.3311], ["O", 0.0607, 0.8244, 0.6085], ["Nd", 0.6306, 0.6066, 0.9078], ["O", 0.3817, 0.44, 0.5105], ["O", 0.2112, 0.0881, 0.1232], ["O", 0.5266, 0.6641, 0.0898], ["Sc", 0.739, 0.737, 0.3972], ["O", 0.3229, 0.5667, 0.928], ["O", 0.8517, 0.0586, 0.2376], ["Sc", 0.0117, 0.6761, 0.2146], ["O", 0.8109, 0.8926, 0.7093]]}, "structure_after_r2scan": {"lattice_angstrom": [[11.176, -0.172, -0.249], [-0.172, 11.105, 0.204], [-0.249, 0.204, 11.508]], "sites_fractional": [["Nd", 0.7982, 0.104, 0.7181], ["O", 0.1969, 0.7296, 0.2741], ["O", 0.4067, 0.9854, 0.8467], ["Sc", 0.9306, 0.5855, 0.9661], ["Nd", 0.2309, 0.1183, 0.424], ["Sc", 0.7481, 0.2034, 0.2434], ["Sc", 0.1942, 0.5057, 0.0207], ["Nd", 0.4123, 0.7849, 0.9227], ["O", 0.4253, 0.1685, 0.9966], ["O", 0.414, 0.1852, 0.5365], ["O", 0.3231, 0.2046, 0.7599], ["Nd", 0.7449, 0.8681, 0.1478], ["O", 0.8745, 0.7755, 0.2856], ["Sc", 0.3098, 0.3259, 0.6101], ["O", 0.7986, 0.0829, 0.5169], ["Sc", 0.6285, 0.8274, 0.7082], ["Nd", 0.5181, 0.5914, 0.5869], ["O", 0.8668, 0.316, 0.3349], ["Nd", 0.5006, 0.3295, 0.3931], ["Sc", 0.8231, 0.8472, 0.8995], ["O", 0.887, 0.4477, 0.5181], ["O", 0.5836, 0.4251, 0.0159], ["Sc", 0.141, 0.9581, 0.6969], ["O", 0.9722, 0.7533, 0.8578], ["Sc", 0.2232, 0.2629, 0.1636], ["Nd", 0.9421, 0.9377, 0.4412], ["O", 0.1194, 0.0573, 0.8526], ["O", 0.2778, 0.8784, 0.0427], ["Sc", 0.9013, 0.7433, 0.6843], ["Nd", 0.4679, 0.0905, 0.1847], ["Nd", 0.1701, 0.614, 0.7494], ["O", 0.0258, 0.5433, 0.3406], ["Sc", 0.2826, 0.0623, 0.9473], ["O", 0.2891, 0.9721, 0.5962], ["Nd", 0.6077, 0.0024, 0.4711], ["Nd", 0.7865, 0.4474, 0.6962], ["O", 0.0654, 0.4811, 0.8951], ["Nd", 0.2461, 0.8073, 0.471], ["O", 0.6989, 0.2225, 0.8467], ["O", 0.0807, 0.218, 0.2604], ["Nd", 0.5952, 0.052, 0.9349], ["O", 0.1765, 0.6176, 0.5387], ["O", 0.0603, 0.0722, 0.5639], ["O", 0.1669, 0.4351, 0.1846], ["O", 0.4827, 0.7207, 0.7398], ["Sc", 0.1141, 0.8179, 0.9631], ["Sc", 0.5692, 0.5116, 0.1716], ["O", 0.9237, 0.2729, 0.7024], ["O", 0.8803, 0.2754, 0.1], ["O", 0.9225, 0.5336, 0.1336], ["O", 0.0357, 0.8786, 0.1114], ["O", 0.6298, 0.7931, 0.5365], ["Sc", 0.1997, 0.9078, 0.2005], ["O", 0.8193, 0.9971, 0.9848], ["O", 0.7977, 0.4718, 0.9013], ["Sc", 0.9971, 0.5915, 0.5067], ["Nd", 0.4588, 0.7641, 0.2469], ["O", 0.2272, 0.3201, 0.9888], ["O", 0.361, 0.942, 0.3081], ["O", 0.4005, 0.6909, 0.4286], ["O", 0.5373, 0.9255, 0.0944], ["O", 0.2428, 0.421, 0.7354], ["O", 0.424, 0.4933, 0.2575], ["O", 0.6649, 0.6051, 0.3111], ["O", 0.5505, 0.4646, 0.7584], ["O", 0.1001, 0.6591, 0.0457], ["Sc", 0.4119, 0.0718, 0.6861], ["O", 0.8014, 0.7108, 0.0139], ["Nd", 0.2501, 0.5276, 0.363], ["Nd", 0.9692, 0.2565, 0.5041], ["O", 0.8748, 0.7262, 0.5076], ["Nd", 0.1082, 0.2911, 0.8189], ["O", 0.9719, 0.5784, 0.6856], ["Nd", 0.4158, 0.3667, 0.887], ["O", 0.6368, 0.8426, 0.8861], ["O", 0.7357, 0.6635, 0.7284], ["O", 0.1717, 0.3036, 0.4997], ["Sc", 0.986, 0.3871, 0.2183], ["O", 0.6544, 0.1724, 0.0946], ["O", 0.3475, 0.2277, 0.2852], ["Sc", 0.7314, 0.3175, 0.9915], ["O", 0.5909, 0.0179, 0.678], ["O", 0.1199, 0.9497, 0.3558], ["O", 0.6511, 0.442, 0.5148], ["O", 0.6545, 0.3719, 0.2616], ["Sc", 0.7622, 0.4577, 0.3813], ["O", 0.2141, 0.8095, 0.8174], ["O", 0.6345, 0.8691, 0.3164], ["Nd", 0.9799, 0.0866, 0.116], ["O", 0.5987, 0.149, 0.3343], ["O", 0.0609, 0.8269, 0.6087], ["Nd", 0.6322, 0.6031, 0.9018], ["O", 0.3877, 0.447, 0.5094], ["O", 0.2064, 0.0846, 0.1137], ["O", 0.5339, 0.6712, 0.0819], ["Sc", 0.7294, 0.7385, 0.3994], ["O", 0.3277, 0.5697, 0.9249], ["O", 0.8461, 0.0403, 0.2543], ["Sc", 0.0104, 0.6809, 0.2099], ["O", 0.8179, 0.9006, 0.7261]]}, "run_times": ["r²SCAN and HSE06 on the channel's crystal in our DFT code (8 atoms): 8 s on 16 vCPUs (Intel Xeon).", "melt, quench and vibrations of the glass with PET-MAD, 6 runs (100 atoms): 2,525 to 7,124 s each on 4 vCPUs (AMD EPYC).", "r²SCAN relaxation of the glass in our DFT code, 6 runs (100 atoms): 123 to 867 s each on 16 vCPUs (AMD EPYC, Intel Xeon).", "levels of the glass in our DFT code, once with HSE06 and twice with dielectric-dependent PBE0, 6 runs (100 atoms): 252 to 1,923 s each on 16 vCPUs (AMD EPYC).", "melt and quench of the insulator on the channel with PET-MAD, 10 runs (275 atoms): 796 to 2,896 s each on 16 vCPUs (AMD EPYC, Intel Xeon).", "r²SCAN relaxation of the stack in our DFT code, 10 runs (371 atoms): 306 to 599 s each on 16 vCPUs (Intel Xeon)."]}